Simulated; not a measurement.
{"formula": "TaNiAl", "space_group": "Imma", "property": "magnetic ground state among collinear orders", "method": {"name": "r²SCAN", "program": "dft", "known_error": "On metals of V to Ni other than oxides and halides in our tests, it told rightly whether a magnet has a net moment or is an antiferromagnet in 82 of 96, made strong magnets' net moments 14% too large on average, and gave moments to 13 of 22 that have no magnetic order. Its competing phases and elements may have used any of our builds. Put on one zero, their energies agreed within 0.13 meV per atom in nine of ten, but about one magnetic run in fifty ended in another state."}, "notes": ["The moments are spins alone, and a site's is that within a sphere whose radius is about 0.4 of its atom's shortest bond.", "The values with spin–orbit coupling rest on a further run, with no atom moved and the spins started along c. All the others leave it out.", "Moments that are too large can reverse the polarisation's sign, as they do in iron.", "In our tests r²SCAN made most magnetic metals' net moments too large, a few by over half. A weak moment can be several times too large, and even a large one may not be real."], "caution": "Some of these results are doubtful; see the notes after them.", "values": {"magnetic_order": "ferromagnetic", "kind_of_order_is_decided_in_this_method": false, "net_moment_μB_per_formula_unit": 0.33, "magnetisation_T": 0.092, "site_moments_μB": {"Ta": 0.14, "Ni": 0.15}, "spin_polarisation_at_fermi_level_percent": -11, "with_spin_orbit": {"net_spin_moment_μB_per_formula_unit": 0.29}, "without_it_on_the_same_k_points": {"net_spin_moment_μB_per_formula_unit": 0.3}, "list_of_orders": [{"order": "parallel spins", "energy_meV_per_magnetic_atom": 0}, {"order": "no moments", "energy_meV_per_magnetic_atom": 2.4}]}, "structure": {"cell": {"a": 4.861, "b": 4.995, "c": 6.832}, "sites": [["Ta", "4e", 0, 0.25, 0.6254], ["Ni", "4c", 0.25, 0.25, 0.25], ["Al", "4a", 0, 0, 0]], "relaxed_in": "r²SCAN", "starting_structure": "a calculated one from the Alexandria database"}, "ground_state": {"method": "r²SCAN", "program": "dft", "energy_above_hull_meV_per_atom": 0}, "notes_on_the_results": {"notes": ["By their coarse meshes of k-points, the list's energies can be several meV off.", "The polarisation is averaged over about 0.1 eV, and is negative since it favours the minority spin.", "The magnetic order is undecided, since the lowest states are too close to rank with confidence. One of them has no moments, and the values are for another. DFT often gives a metal weak moments that the real one lacks, so this one's may not be real.", "This is the lowest state found from eight collinear starts. The list's distances and energies, per Ta or Ni atom, are from rougher runs with fewer k-points, on the structure relaxed from parallel spins. With the two compared states relaxed and with the full k-points, the best other state lies 2.1 meV per Ta or Ni atom higher."]}}